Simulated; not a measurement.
{"formula": "Ag4MnGe2S7", "space_group": "Cc", "property": "lattice thermal conductivity", "of": {"temperature_K": 300}, "method": {"name": "the phonons' Boltzmann equation with three-phonon, four-phonon and isotope scattering but none by spins, and wave-like tunnelling between branches, on forces from r²SCAN", "program": "The DFT code, phono3py 4.13 and FourPhonon 1.3, with our own scripts for the force constants", "known_error": "In our test of r²SCAN near 300 K on 7 crystals with such strongly damped phonons, it was typically a factor of 1.4 from the measured value, and mostly too low. None of those was a metal or a magnet, or held hydrogen."}, "notes": ["The crystal is taken as perfectly ordered, and any mixing of its elements on one kind of site, as in a solid solution, would usually lower the conductivity, and greatly if their masses differ widely.", "The conductivity is a mean over directions, for the perfect lattice as it is at 0 K, whether or not that survives to this temperature.", "The force constants were fitted to the forces in 70 randomly displaced supercells, with Born charges found by perturbation theory with PBEsol+U, on the crystal as relaxed in that, with a U of 3.9 eV on Mn.", "The strongest bonds set the cubic forces' share, which says little of a loosely held atom.", "The carriers' medians are weighted by the heat that each mode carries, and that of the free path needn't be the product of the other two. These medians follow whichever modes still carry the heat, so more scattering can raise them.", "Branches are counted from the lowest at each wavevector.", "The phonons' mesh has 210 wavevectors, and a listed mode's share of the heat is that of all its equivalent wavevectors together. The modes nearest Γ also stand for the longer waves that the mesh misses, so their shares, and those of the lowest frequencies, depend on the mesh. The four-phonon rates are sampled at random, so the lifetime and share of a mode that is scattered mostly that way can be far off.", "Tunnelling between branches is in the conductivity, and is left out of the shares of the heat and of the medians.", "An element's sites are numbered in the order in which the structure lists them.", "The heat capacity and the diffusivity too are the vibrations' alone.", "Wavevectors q are in the reciprocal axes of the conventional cell.", "The remaining notes are on the crystal's structure and ground state.", "r²SCAN can choose the wrong magnetic order, or give one to a crystal that really has none."], "caution": "Some of these results are doubtful; see the notes after them.", "structure": {"cell": {"a": 17.499, "b": 6.776, "c": 10.463, "beta": 93.29}, "sites": [["Ag", "4a", 0, 0.1222, 0], ["Ag", "4a", 0.0596, 0.3164, 0.3444], ["Ag", "4a", 0.2143, 0.3017, 0.0687], ["Ag", "4a", 0.2771, 0.1676, 0.4489], ["Mn", "4a", 0.4307, 0.1805, 0.1574], ["Ge", "4a", 0.1408, 0.1731, 0.7396], ["Ge", "4a", 0.3533, 0.3265, 0.7943], ["S", "4a", 0.0495, 0.2073, 0.582], ["S", "4a", 0.1042, 0.3332, 0.9072], ["S", "4a", 0.1745, 0.135, 0.2705], ["S", "4a", 0.245, 0.3348, 0.6575], ["S", "4a", 0.3353, 0.1785, 0.9788], ["S", "4a", 0.3846, 0.3615, 0.3368], ["S", "4a", 0.4443, 0.1753, 0.6916]], "relaxed_in": "r²SCAN", "starting_structure": "a guess, made by putting other elements into another crystal's structure, and relaxing or resizing it with learned potentials"}, "values": {"conductivity_W_per_m_K": 0.36, "conductivity_by_axis_W_per_m_K": {"a": 0.4, "b": 0.31, "c": 0.37}, "principal_conductivities_W_per_m_K": [0.31, 0.34, 0.43], "isotopically_pure_conductivity_W_per_m_K": 0.36, "conductivity_in_100_nm_grains_W_per_m_K": 0.32, "conductivity_by_axis_within_one_100_nm_grain_W_per_m_K": {"a": 0.36, "b": 0.29, "c": 0.32}, "frequency_below_which_heat_is_carried_in_100_nm_grains_cm-1": {"50%": 24, "90%": 119}, "percent_of_heat_by_the_lowest_three_branches_in_100_nm_grains": 70, "lattice_thermal_diffusivity_mm2_per_s": 0.21, "isochoric_heat_capacity_MJ_per_m3_K": 1.72, "heat_carriers": {"median_free_path_nm": 21, "median_speed_km_per_s": 1.5, "median_lifetime_ps": 10, "percent_of_heat_capacity_that_carries_half_the_heat": 0.16}, "frequency_below_which_heat_is_carried_cm-1": {"50%": 20, "90%": 102}, "percent_of_heat_by_frequency_cm-1": {"0 to 25": 60, "25 to 50": 22, "50 to 75": 2, "75 to 100": 5, "100 to 125": 3, "125 to 150": 2, "150 to 175": 0, "175 to 200": 0, "200 to 225": 0, "over 225": 5}, "percent_of_heat_by_branch": {"1": 18, "2": 41, "3": 16, "4": 0, "5": 1, "6": 0, "7 to 84": 22}, "modes_that_carry_the_most_heat": [{"branch": 3, "at": "q = (0, 0, 1/5)", "equivalent_wavevectors": 2, "frequency_cm-1": 26, "speed_km_per_s": 3.6, "lifetime_ps": 10, "percent_of_heat": 8.4}, {"branch": 2, "at": "q = (0, 1/7, 0)", "equivalent_wavevectors": 2, "frequency_cm-1": 12, "speed_km_per_s": 1.7, "lifetime_ps": 34, "percent_of_heat": 7.1}, {"branch": 2, "at": "q = (1/3, 0, 0)", "equivalent_wavevectors": 2, "frequency_cm-1": 13, "speed_km_per_s": 1.9, "lifetime_ps": 26, "percent_of_heat": 6.1}, {"branch": 3, "at": "q = (1/3, 0, 0)", "equivalent_wavevectors": 2, "frequency_cm-1": 26, "speed_km_per_s": 3.4, "lifetime_ps": 7.2, "percent_of_heat": 5.3}, {"branch": 2, "at": "q = (0, 0, 1/5)", "equivalent_wavevectors": 2, "frequency_cm-1": 12, "speed_km_per_s": 1.9, "lifetime_ps": 22, "percent_of_heat": 5.0}, {"branch": 2, "at": "q = (1/3, 0, −1/5)", "equivalent_wavevectors": 2, "frequency_cm-1": 16, "speed_km_per_s": 1.7, "lifetime_ps": 27, "percent_of_heat": 4.5}, {"branch": 2, "at": "q = (0, 1/7, 1/5)", "equivalent_wavevectors": 4, "frequency_cm-1": 17, "speed_km_per_s": 1.6, "lifetime_ps": 14, "percent_of_heat": 4.4}, {"branch": 1, "at": "q = (1/3, 0, 0)", "equivalent_wavevectors": 2, "frequency_cm-1": 10, "speed_km_per_s": 1.5, "lifetime_ps": 28, "percent_of_heat": 3.8}], "heat_capacity_weighted_anharmonic_linewidth_percent_of_frequency": 7.8, "that_linewidth_without_four_phonon_scattering_percent": 4.9, "cubic_forces_at_classical_thermal_displacements_percent_of_harmonic": 23, "four_phonon_percent_of_heat_carrying_phonons_scattering": 31, "tunnelling_percent_of_conductivity": 50}, "ground_state": {"method": "r²SCAN", "program": "dft", "energy_above_hull_meV_per_atom": 1, "magnetic_order": "antiferromagnetic"}, "notes_on_the_results": {"notes": ["The direction of the lowest principal value lies along b.", "The forces are those of the antiferromagnetic state that was calculated, at 0 K. Its spins then have less symmetry than the crystal, so the fit averages the force constants over their domains, and misses the harmonic forces by 0.5%. Heat that the spins carry is left out, and so is their scattering of phonons. That scattering would lower the lattice's part, above all where the spins are disordered. In our test at 300 K, MnF₂, MnO and MnTe, and NiO and Fe₂O₃ with a U, came out at 0.7 to 1.4 times their measured conductivities, but Cr₂O₃ at 3.4 times.", "The conductivity would be 29% higher without four-phonon scattering, and unchanged in the relaxation-time approximation.", "Our own correction for the longest sound waves, which phono3py's mesh samples poorly, gives 12% of the conductivity.", "The grains' walls are taken to scatter every phonon. The conductivity in grains includes 0.18 W/(m K) of tunnelling, which was calculated again with the walls' scattering added to the modes' widths. The values by axis within one grain include tunnelling.", "Tunnelling isn't calculated again for the mean values without four-phonon scattering and with one isotope of each element, but is held at 0.18 W/(m K).", "By the fitted force constants, the lowest optical mode at Γ is 29 cm⁻¹, with 84% of its kinetic energy on Ag (50% on Ag3 and 18% on Ag2); and the lowest mode of the waves that double the cell, at the zone-boundary point q = (1, 0, 0), is 22 cm⁻¹, with 74% of its kinetic energy on Ag (43% on Ag3 and 19% on Ag4) and 17% on S. Under 40 cm⁻¹ the fit can be off by tens of cm⁻¹, and can hide a weak instability. A mode can be low because its atoms are heavy, so these shares needn't show which atom is held most loosely.", "At 300 K its phonons are strongly damped. Heat then also shifts their frequencies, which is left out, and can change the value by a third or more.", "A separate calculation of its harmonic spectrum, by frozen waves, found no imaginary mode at its own wavevectors.", "The remaining notes are on the crystal's structure and ground state.", "Without a U, the gap in r²SCAN of a compound with moments on an open d shell can be several times too narrow."]}, "run_times": {"this_property": ["Drawing of randomly displaced supercells: 11 s on 4 vCPUs (AMD EPYC).", "r²SCAN single point, 72 runs (spin-polarised): from 65 s (168 atoms, 4 k-points) to 13 min (280 atoms, 4 k-points) on 16 vCPUs, summing to 5.0 h.", "r²SCAN single point, 2 runs (280 atoms, 2×2×2 k-mesh, spin-polarised): 8.0 to 9.8 min each on 32 vCPUs (Intel Xeon).", "PBEsol+U single point, 3 runs (56 atoms, spin-polarised): from 78 s (12 k-points) to 4.0 min (4×4×4 k-mesh) on 16 vCPUs (Intel Xeon), summing to 7.7 min.", "PBEsol+U relaxation (56 atoms, 18 k-points, spin-polarised, 7 steps): 5.0 min on 16 vCPUs (Intel Xeon).", "PBEsol+U single point with band energies, 3 runs (56 atoms, 45 k-points, spin-polarised): from 1.9 min (bands at 22 k-points) to 7.2 min (bands at 80 k-points) on 16 vCPUs, summing to 12 min.", "PBEsol+U DFPT permittivity and Born charges with their ground state (56 atoms, 24 k-points, 48-point k-mesh for the density and further k-points of its own for the field's response, spin-polarised): 54 min on 32 vCPUs (Intel Xeon).", "phono3py and FourPhonon, phonon Boltzmann transport with three-phonon scattering and randomly sampled four-phonon processes, after a fit of force constants to given forces (28 atoms, 210 three-phonon q-points): 26 min on 32 vCPUs (AMD EPYC).", "Together these used 138 vCPU-hours."]}}